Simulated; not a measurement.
{"title": "the first reaction of H• near the Si–Ge back bond of (*Ge)₂SiCl₂, on Si₀.₅Ge₀.₅(100)-(2×1), with one Cl on each dimer atom (after 1 Cl₂), at site 4", "sort": "an etchant's first reaction at a bond", "process": "chemical etching, by neutral molecules or atoms in a vacuum, with no ions, light or solvent", "equation": "the surface + H(g) → H (on its neighbour Ge45), with the surface's Si37–Ge45 parted", "notation": "A star marks an atom that is bound to the rest of the solid, a dot a dangling bond, and (g) one molecule or atom in the gas.", "surface": "Si₀.₅Ge₀.₅(100)-(2×1), with one Cl on each dimer atom. The surface had already been through (*Ge)₂(*GeCl)SiCl + Cl₂(g) → (*Ge)₂SiCl₂ + *GeCl₂. Each earlier step gave the lowest such product that a search found, whatever its barrier.", "molecules": ["H, hydrogen atom"], "method": {"slab": "The slab was cut from the bulk crystal, with 7 atomic layers and an H-capped back. The lowest 2 layers and their H are held. For this record DFT relaxed all but the 32 held atoms of the slab's 82 (Ge₂₈Si₂₈H₁₆Cl₁₀), in a periodic cell of 11.07 by 11.07 Å at 90° (1.22 nm²) that is 25 Å high. The cell's sides and the held atoms' places were set beforehand, with our DFT code, another plane-wave PAW code.", "dft": "Plane-wave PAW DFT in VASP 6.6.1, with a cutoff of 500 eV, a 2×2 mesh of k-points shifted from Γ by 0.5 and 0.5 of a step, Gaussian smearing of 0.01 eV and a dipole correction. Each gas is one molecule in a box, at the same cutoff. The PAW datasets are VASP's Cl_h, Ge_GW, Ge_d, H_GW and Si, whose projectors are applied in real space on slabs. Of an element's two, the one with the d shell as valence is for its atoms in the bonds that the search named, those that leave, those bound to N, O or F before the step, and a gas's. Structures were converged on r²SCAN+rVV10's own forces, to 0.03 eV/Å unless a doubt says otherwise, by our optimiser, in which a learned potential only chooses the next point. Each energy is then a single point from a fresh start, with its total moment held at a whole number. Where a closed shell on a slab had orbitals that polarise easily, or a narrow gap, a start with opposed moments was tried too, and a triplet if that won, if the gap was narrow or, in r²SCAN+rVV10, if one atom had filled and empty levels close together. A molecule with a small gap was tried at other total moments. Other methods began from r²SCAN+rVV10's moments, and on a slab kept an open shell's total. The lowest state is given, and that search can miss a lower one. The values in HSE06-D3(BJ), rev-vdW-DF2 and RPBE are such single points on r²SCAN+rVV10's structures, and not those methods' own minima or saddles. RPBE has no dispersion term, so can put a state that dispersion binds, as it does a large adsorbed molecule, far too high. Short launches in RPBE start each run, seed its spins, and print the charges of r²SCAN+rVV10's orbitals, which they then hold still. Their energies and forces, of which VASP can warn, aren't used. HSE06's exact exchange is on VASP's coarser grid (PRECFOCK = Fast), which by an estimate puts about 1% of such cases off by 0.02 to 0.05 eV, or over 10% of a small value.", "search": "Paths were searched with the potential PET-MAD (PET-MAD-S 1.6, learned from r²SCAN without spin), with D3(BJ) added. From 3 choices of reacting atoms it relaxed 80 poses with the bonds half made, tried to climb from 6 of them to saddles, and drove the bonds from 26 other starts, and found 0 paths. The choices were of these sorts: at the reacting atom; at its neighbour. 2 of the lowest paths were then tried in DFT. The record gives one that runs downhill from the gas if there is one, and otherwise the lowest, preferring those without side reactions. Each saddle has a negative curvature in DFT, and was followed down on both sides. A lower path, or another reaction altogether, may exist. Any barrier between the gas and the path's start wasn't searched for in DFT. Beside those counts, a second search from 25 new starts, with another learned potential, offered DFT two further paths. The path that is given came from it. Paths that begin after some other reaction were refused.", "clusters": "A value “on a cluster” is the slab's in HSE06-D3(BJ), plus the named method's less HSE06-D3(BJ)'s on H19Ge3Si6, which is cut from each structure around the reacting atoms, with H on its 18 cut bonds. A gas is its own cluster. Those runs are PySCF's, all-electron and scalar-relativistic (X2C), with density fitting and no counterpoise correction. The functionals are in x2c-TZVPPall with added diffuse functions, and the VV10 and rVV10 terms are evaluated on densities that were converged without them. Whatever the cluster leaves out, such as most of a molecule's binding by dispersion, stays the hybrid's. As a test of the cut, the change from r²SCAN+rVV10 to HSE06-D3(BJ) in the reaction energy differs by 0.02 eV between cluster and slab, or 2% of that value. In six steps of deposition, ωB97M-V's values on a cluster lay a mean 0.07 eV (6%) from its values on the whole slab in our DFT code, mostly binding more, and 0.19 eV (25%) for one adsorption.", "zero_point_terms": "They are harmonic, from the vibrations of 6 atoms at and around the reacting bonds, with all the others held. DFT's are from central differences of 0.03 Å, which soften the turning of an X–H, so that a free H₂'s or HF's reads up to about 200i cm⁻¹. "}, "known_errors": ["For five abstractions of H from silanes and germane by H or Br atoms in the gas, whose measured activation energies are 0.03 to 0.22 eV, r²SCAN+rVV10 and HSE06-D3(BJ) gave no barrier, and CCSD(T) on r²SCAN+rVV10's paths was 67% too low, so all missed our mark. The highest step of one atom's removal didn't predict the measured activation energies of eight whole etches of Si and SiO₂, and missed our mark. Three of those, all by halogens or their atoms, had a stage for which no path to a stable product was found, and the other five were off by 0.8 eV on average (about 80%). These checks, and any counts of repeated searches, are from calculations in our DFT code, another code. The quickest 26 of 28 steps that were searched afresh in both codes had the same sort of outcome, though in one a search found only a part of the path. Their r²SCAN+rVV10 barriers and other energies differed by a mean 0.018 eV (under 2%), and by at most 0.05 eV but for two reaction energies (0.13 and 0.28 eV), whose searches probably found different products. The other 2 weren't compared.", "In a random 44 steps with a whole barrier, a harder search from another seed moved that by a mean 0.04 eV (3%), and lowered no highest saddle by over 0.05 eV, but in two it found only a barrier 0.3 or 0.5 eV (5 or 48%) higher. Of eight with a partial or stray path, it lowered one by 1.05 eV (75% of those barriers' mean). Of 11 with no barrier, it gave a saddle in one. ", "Energies are electronic ones, extrapolated to no smearing, with no zero-point, thermal or entropy terms and no spin–orbit coupling. They hold for this slab and coverage, and the slab's size wasn't varied for this case.", "A surface that earlier steps prepared may not be in its lowest form. ", "Only this bond was searched, so the etchant may react more easily at another. "], "doubts": ["Semilocal DFT spreads an unpaired electron too widely, which usually lowers a radical's barriers, and can remove them.", "The alloy is one random arrangement, with each layer half Ge and every dimer Si–Ge, whereas Ge gathers at a real face.", "Some of these results are doubtful; see the notes after them."], "reacting_bonds": {"mechanism_searched": "A search for the cleavage of just this bond found no path from the whole etchant and surface. So this one asked only for the radical's binding to either of its atoms, and the equation tells what followed. A further try then did find a path for that cleavage, which has a record of its own.", "how_the_search_began": "at its neighbour", "bonds_to_form": ["Ge45–H83"]}, "outcome": "One saddle was found on the path.", "values": [{"quantity": "barrier", "definition": "The energy of the saddle less that of the path's start.", "eV": {"r²SCAN+rVV10": 0.03, "HSE06-D3(BJ)": 0.08, "rev-vdW-DF2": 0.03, "RPBE": 0.14, "ωB97M-V on a cluster": 0.12}, "agreement": "The slab's 3 methods with dispersion span 0.05 eV.", "zero_point_term_to_add_eV": {"r²SCAN+rVV10": 0.01}}, {"quantity": "saddle's energy from the gas", "definition": "The energy of the saddle less that of the reactants apart. It's negative where the saddle lies below the gas's level.", "eV": {"r²SCAN+rVV10": -0.05, "HSE06-D3(BJ)": 0.05, "rev-vdW-DF2": -0.03, "RPBE": 0.25, "ωB97M-V on a cluster": 0.12}, "agreement": "The slab's 3 methods with dispersion disagree on the sign, and span 0.10 eV. RPBE, without dispersion, has the opposite sign to r²SCAN+rVV10. ωB97M-V on a cluster has the opposite sign to r²SCAN+rVV10.", "zero_point_term_to_add_eV": {"r²SCAN+rVV10": 0.04}}, {"quantity": "reverse barrier", "definition": "The energy of the saddle less that of the path's end.", "eV": {"r²SCAN+rVV10": 1.06, "HSE06-D3(BJ)": 1.08, "rev-vdW-DF2": 1.17, "RPBE": 1.26, "ωB97M-V on a cluster": 1.14}, "agreement": "The slab's 3 methods with dispersion span 0.11 eV, or 10% of r²SCAN+rVV10's value.", "zero_point_term_to_add_eV": {"r²SCAN+rVV10": -0.13}}, {"quantity": "largest rise", "definition": "Each method's own largest rise from one state to a later one, between the reactants and the products, among the states that it calculated. In r²SCAN+rVV10 it's from the path's start to the saddle.", "eV": {"r²SCAN+rVV10": 0.03, "HSE06-D3(BJ)": 0.08, "rev-vdW-DF2": 0.03, "RPBE": 0.25, "ωB97M-V on a cluster": 0.12}, "agreement": "The slab's 3 methods with dispersion span 0.05 eV.", "zero_point_term_to_add_eV": {"r²SCAN+rVV10": 0.01}}, {"quantity": "adsorption energy", "definition": "The energy of the path's start less that of the reactants apart. It's negative where the gas binds, before it reacts. Only places near the reacting sites were searched.", "eV": {"r²SCAN+rVV10": -0.08, "HSE06-D3(BJ)": -0.02, "rev-vdW-DF2": -0.07, "RPBE": 0.1, "ωB97M-V on a cluster": 0.0}, "agreement": "The slab's 3 methods with dispersion agree on the sign, and span 0.06 eV. RPBE, without dispersion, has the opposite sign to r²SCAN+rVV10.", "zero_point_term_to_add_eV": {"r²SCAN+rVV10": 0.03}}, {"quantity": "reaction energy", "definition": "The energy of the path's end less that of the reactants apart. It's negative where the step releases energy. The product is the minimum in which this path ends, and may not be the lowest.", "eV": {"r²SCAN+rVV10": -1.11, "HSE06-D3(BJ)": -1.02, "rev-vdW-DF2": -1.2, "RPBE": -1.01, "ωB97M-V on a cluster": -1.03}, "agreement": "The slab's 3 methods with dispersion agree on the sign, and span 0.18 eV, or 16% of r²SCAN+rVV10's value. RPBE, without dispersion, has the same sign as r²SCAN+rVV10.", "zero_point_term_to_add_eV": {"r²SCAN+rVV10": 0.18}}], "rate_constants": {"about": "log₁₀ of rates in s⁻¹ over one saddle at one site, by harmonic transition-state theory. Each takes its method's energies, and r²SCAN+rVV10's quantum vibrations of the atoms that the zero-point terms cover, with those under 50 cm⁻¹ raised to that. The spread is that of the methods with dispersion. It isn't the whole error, since tunnelling, other paths, anharmonic motion and the other atoms' entropy are left out. None is given where a barrier is too low for the theory, or from a molecule that the method binds by under 3kT. They haven't been checked against measurements, and aren't rates of growth or etching.", "tables": [{"of": "From the gas over the saddle. It's for a free site and an ideal gas at 1 Torr, and holds while adsorbed molecules mostly desorb again. None is given where they would mostly fill the site.", "rates": [{"celsius": 25, "log10_per_second": {"r²SCAN+rVV10": 5.5, "HSE06-D3(BJ)": 3.8, "rev-vdW-DF2": 5.3, "RPBE": 0.6, "ωB97M-V on a cluster": 2.8}, "spread_in_decades": 2.7}, {"celsius": 250, "log10_per_second": {"r²SCAN+rVV10": 5.4, "HSE06-D3(BJ)": 4.4, "rev-vdW-DF2": 5.3, "RPBE": 2.6, "ωB97M-V on a cluster": 3.8}, "spread_in_decades": 1.6}, {"celsius": 600, "log10_per_second": {"r²SCAN+rVV10": 5.3, "HSE06-D3(BJ)": 4.8, "rev-vdW-DF2": 5.3, "RPBE": 3.7, "ωB97M-V on a cluster": 4.4}, "spread_in_decades": 0.9}]}, {"of": "Backwards from the path's end over the saddle.", "rates": [{"celsius": 25, "log10_per_second": {"r²SCAN+rVV10": -3.1, "HSE06-D3(BJ)": -3.3, "rev-vdW-DF2": -4.9, "RPBE": -6.5, "ωB97M-V on a cluster": -4.5}, "spread_in_decades": 1.8}, {"celsius": 250, "log10_per_second": {"r²SCAN+rVV10": 3.9, "HSE06-D3(BJ)": 3.7, "rev-vdW-DF2": 2.9, "RPBE": 2.0, "ωB97M-V on a cluster": 3.1}, "spread_in_decades": 1.0}, {"celsius": 600, "log10_per_second": {"r²SCAN+rVV10": 7.7, "HSE06-D3(BJ)": 7.6, "rev-vdW-DF2": 7.1, "RPBE": 6.5, "ωB97M-V on a cluster": 7.2}, "spread_in_decades": 0.6}]}]}, "states": {"about": "All of these are r²SCAN+rVV10's, unless a key names another method. An atom's number is its place in the cell, and a bonded neighbour is any atom within about 1.3 times the sum of the covalent radii, which at a saddle can be a mere contact. Energies count from the surface before the step, with any arriving gas far away. An imaginary wavenumber is from DFT's curvature along a direction that the optimiser's model gave, so its size is roughly a lower limit. Stiff vibrations are the harmonic ones above 1300 cm⁻¹, of the atoms around the reacting bonds alone. An atom's moment is that within its Voronoi cell. A slab's gap and edges are those of the whole thin slab at its k-points, surface states and underside included, so they aren't the material's own. Those points omit Γ, so they can overstate even the slab's gap, and serve only to compare states. The dipole is the whole cell's, and is positive where its positive end is on top. Bader's charges are left out where their basins were doubtful, and on a slab with covalent bonds between like atoms, where their signs can mislead. Hirshfeld's are on another scale, and are usually several times smaller. ", "in_order": [{"state": "the surface before the step", "is": "a minimum", "bonded_neighbours_Å": {"Ge45": "Si53 2.37, Si40 2.39, Si37 2.42, Ge52 2.47"}, "hirshfeld_charges_e": {"Ge45": -0.02}, "gap_eV": {"r²SCAN+rVV10": 1.47, "HSE06-D3(BJ)": 1.89}, "band_edges_from_the_vacuum_eV": {"r²SCAN+rVV10": {"highest_filled": -6.28, "lowest_empty": -4.81}, "HSE06-D3(BJ)": {"highest_filled": -6.58, "lowest_empty": -4.69}}, "dipole_e_Å": -0.89}, {"state": "the arriving gas", "is": "an atom of H", "bonded_neighbours_Å": {"H83": "none"}, "hirshfeld_charges_e": {"H83": 0.0}, "moments_muB": {"molecule": 1.0, "H83": 1.0}}, {"state": "the path's start", "is": "a minimum", "energy_eV": -0.08, "lengths_Å": {"Ge45–H83": 4.8}, "bonded_neighbours_Å": {"Ge45": "Si53 2.38, Si40 2.39, Si37 2.43, Ge52 2.48", "H83": "none"}, "hirshfeld_charges_e": {"Ge45": -0.02, "H83": -0.01}, "moments_muB": {"cell": 1.0, "H83": 0.95}, "gap_eV": {"r²SCAN+rVV10": 1.48, "HSE06-D3(BJ)": 1.89}, "dipole_e_Å": -0.9}, {"state": "the saddle", "is": "a saddle", "energy_eV": -0.05, "lengths_Å": {"Ge45–H83": 3.71}, "imaginary_wavenumber_per_cm": 215, "bonded_neighbours_Å": {"Ge45": "Si40 2.39, Si53 2.39, Si37 2.45, Ge52 2.49", "H83": "none"}, "hirshfeld_charges_e": {"Ge45": -0.02, "H83": -0.02}, "moments_muB": {"cell": 1.0, "H83": 0.89}, "gap_eV": {"r²SCAN+rVV10": 1.47, "HSE06-D3(BJ)": 1.89}, "dipole_e_Å": -0.88}, {"state": "the path's end", "is": "a minimum", "energy_eV": -1.11, "lengths_Å": {"Ge45–H83": 1.55}, "stiff_vibrations_per_cm": [2038], "bonded_neighbours_Å": {"Ge45": "H83 1.55, Si40 2.43, Si53 2.45, Ge52 2.51", "H83": "Ge45 1.55"}, "hirshfeld_charges_e": {"Ge45": 0.02, "H83": -0.07}, "moments_muB": {"cell": 1.0, "Si37": 0.58}, "gap_eV": {"r²SCAN+rVV10": 0.86, "HSE06-D3(BJ)": 1.18}, "dipole_e_Å": -0.9, "other_bonds_since_the_reactants": "Si37–Ge45 parted"}]}, "structures": {"about": "Positions in Å of the reacting groups and the atoms that hold them, with the vacuum along +z. The minima and saddles are r²SCAN+rVV10's. The slab is periodic in its plane, so two bonded atoms may be printed a cell apart.", "the path's start": "Si37 8.38 5.49 12.44; Si40 11.13 2.70 12.46; Ge45 9.72 4.03 13.85; Ge52 7.76 3.20 15.13; Si53 10.89 5.46 15.35; H83 10.90 3.02 18.39", "the saddle": "Si37 8.38 5.49 12.46; Si40 11.13 2.70 12.46; Ge45 9.74 4.02 13.88; Ge52 7.76 3.20 15.14; Si53 10.91 5.47 15.37; H83 10.80 3.02 17.29", "the path's end": "Si37 8.25 5.56 12.34; Si40 11.15 2.75 12.55; Ge45 10.33 3.58 14.68; Ge52 7.89 3.43 15.21; Si53 11.65 5.32 15.79; H83 10.66 2.35 15.56"}, "notes_on_the_results": {"doubts": ["The layer is crowded, with a Cl of the reacting atom 2.97 Å from another atom's, and the energies include that strain or its relief.", "By the path's end, Si37–Ge45 parted too. The search didn't ask for that, and the energies include it.", "At the saddle none of the step's own bonds is clearly forming or breaking: each is either well beyond a bond's length or little changed by the unstable mode, in which H83 moves most. So it's either a very loose saddle or that of another motion on the way, such as a group's turning. Values that rest on it are this path's, and a better path may lie lower."]}, "run_times": ["search for the lowest product with the learned potential PET-MAD and D3(BJ), 2 runs (82 to 83 atoms): 144 to 149 s each on 16 vCPUs (Intel Xeon).", "relaxations with the learned potential PET-MAD and D3(BJ) (82 atoms): 147 s on 8 vCPUs (AMD EPYC).", "search for the step's paths with the learned potential PET-MAD and D3(BJ), 2 runs (83 atoms): 3,612 to 4,863 s each on 16 vCPUs (AMD EPYC).", "starts for a second search with the learned potential PET-MAD and D3(BJ), 2 runs (83 atoms): 236 to 265 s each on 8 vCPUs (AMD EPYC).", "searches for saddles and their ends with a learned potential, and not DFT, 2 runs (83 atoms): 42 to 138 s each on one shared H100.", "single points on a second search's paths with the learned potential PET-MAD and D3(BJ) (83 atoms): 65 s on 4 vCPUs (AMD EPYC).", "single points of a molecule or a capped cluster in HSE06-D3(BJ), ωB97M-V, r²SCAN+rVV10, in a triple-zeta basis, in PySCF, 8 runs (20 to 28 atoms): 159 to 1,078 s each on 16 vCPUs (AMD EPYC, Intel Xeon).", "single points of a molecule or a capped cluster in HSE06-D3(BJ), ωB97M-V, r²SCAN+rVV10, in a triple-zeta basis, in PySCF (1 atoms): 7 s on 8 vCPUs (Intel Xeon).", "search for open lines to the bond with the learned potential PET-MAD and D3(BJ) (83 atoms): 434 s on 16 vCPUs (AMD EPYC).", "first guesses at the step's saddles with the learned potential PET-MAD and D3(BJ) (83 atoms): 182 s on 16 vCPUs (Intel Xeon).", "relaxations with a learned potential, and not DFT (83 atoms): 20 s on one shared H100.", "checks of the proposed structures with the learned potential PET-MAD and D3(BJ) (83 atoms): 27 s on 8 vCPUs (AMD EPYC).", "search for an intact product with the learned potential PET-MAD and D3(BJ) (83 atoms): 349 s on 16 vCPUs (AMD EPYC)."]}